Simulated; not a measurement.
{"formula": "RaTcO3", "space_group": "P6_3/mmc", "property": "refractive index and optical absorption", "method": {"name": "r²SCAN by independent particles, moved to HSE06's gap, without excitons, local fields, phonons or spin–orbit coupling", "program": "dft", "known_error": "We have no test on magnets, and in our tests on 54 other crystals with direct gaps over 1.2 eV, it missed the refractive index measured below the gap by 3% on average."}, "notes": ["In a magnet one shift for all transitions is crude, and those within an ion's own shell, which colour many such crystals, are missing.", "Spin–orbit coupling, which is left out, may change the gap and this spectrum.", "The onsets share the error of HSE06's gap. In our one test on a magnet of a 4d or 5d metal HSE06's gap was about 2 eV wider than the measured one, and in 44 magnetic insulators of 3d metals it missed by 0.7 eV on average.", "Coordinates of k are in the reciprocal axes of the conventional cell.", "The remaining notes are on the crystal's structure and ground state.", "Nearly all the compounds of Ra from which the hull is built are copies of like elements' compounds, so a missing competing phase is likelier than usual.", "r²SCAN can choose the wrong magnetic order, or give one to a crystal that really has none."], "caution": "The crystal's structure or ground state is in some doubt; see the notes after the results.", "structure": {"cell": {"a": 5.895, "c": 9.619}, "sites": [["Ra", "2a", 0, 0, 0], ["Ra", "2c", "1/3", "2/3", 0.25], ["Tc", "4f", "1/3", "2/3", 0.6146], ["O", "6g", 0.5, 0, 0], ["O", "6h", 0.818, 0.636, 0.25]], "relaxed_in": "r²SCAN", "starting_structure": "a guess, made by putting other elements into another crystal's structure, with its cell estimated from like compounds, by learned potentials and a fit to DFT's volumes"}, "values": {"refractive_index_at_long_wavelengths": 2.44, "electronic_permittivity": 5.95, "refractive_index_at_589_nm": 2.63, "refractive_index_at_589_nm_by_polarisation": {"across c": 2.52, "along c": 2.84}, "birefringence_at_long_wavelengths": 0.231, "birefringence_at_589_nm": 0.32, "abbe_number": 8.0, "onset_of_direct_absorption_at_1_per_μm_eV": 3.2, "onset_above_band_gap_eV": 0.17, "onset_of_direct_absorption_at_10_per_μm_eV": 3.24, "direct_absorption_at_589_nm_per_μm": 0, "efficiency_of_an_ideal_solar_cell_0.5_μm_thick_by_direct_absorption_percent": 2.7}, "ground_state": {"method": "r²SCAN", "program": "dft", "energy_above_hull_meV_per_atom": 0, "magnetic_order": "antiferromagnetic"}, "notes_on_the_results": {"notes": ["Every transition is moved up by 1.37 eV, which makes the least direct gap 3.16 eV, as in HSE06. The band gap in HSE06 is 3.03 eV, and without phonons nothing is absorbed between the two.", "The transition across r²SCAN's least direct gap, at a point near k = (0.33, 0, 0), is forbidden or nearly so: its Kane energy 2|p|²/m is under 0.01 eV. No transition at that point up to 3.0 eV higher has a mean Kane energy of 1 eV. But absorption is strong just above that gap, so the transition across the least direct gap doesn't describe the edge.", "The polarisations' onsets lie close together: their spread, from where one reaches 1 per μm to where all do, is 0.02 eV.", "Up to 10 eV, the mean ε₂, smoothed by 0.1 eV, has peaks of 12 at 3.6 eV, 3.7 at 6.0 eV, 6.6 at 6.9 eV and 5.7 at 9.0 eV.", "Sunlight (AM1.5G) offers 1.7 mA/cm² above the band gap of 3.03 eV, of which a film 500 nm thick on a mirror, with no reflection at its front, absorbs 1.1 by direct transitions. With only the radiative loss of a perfect absorber with that gap, a film's efficiency would be 2.7%.", "The remaining notes are on the crystal's structure and ground state.", "Without a U, the gap in r²SCAN of a compound with moments on an open d shell can be several times too narrow."]}, "run_times": {"this_property": ["HSE06 single point with band energies (20 atoms, 18 k-points, bands at 3 k-points, spin-polarised): 42 s on 32 vCPUs (Intel Xeon).", "r²SCAN single point with independent-particle optics, 2 runs (20 atoms, 196 k-points, spin-polarised): 1.8 min (1 k-point for the optics, 69 empty bands) and 17 min (102 empty bands, k·p interpolation between the k-points) on 16 vCPUs (Intel Xeon).", "Together these used 5.4 vCPU-hours."]}}